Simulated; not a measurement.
{"formula": "Ni5(SeO3)4Br2", "space_group": "P-1", "property": "altermagnetism and spin splitting", "method": {"name": "r²SCAN+U (U = 2.4 eV on Ni)", "program": "dft", "known_error": "Its classing of a given order agreed with a second analysis for all 137 antiferromagnets in our tests, so it is as sure as the calculated order and structure."}, "notes": ["The remaining notes are on the crystal's structure and ground state.", "In our tests on oxides of divalent Mn or Ni, the gap in r²SCAN with a U was mostly too narrow, by up to 1.8 eV.", "r²SCAN+U can choose the wrong magnetic order, or give one to a crystal that really has none."], "structure": {"cell": {"a": 6.451, "b": 7.651, "c": 7.696, "alpha": 68.08, "beta": 74.01, "gamma": 81.64}, "sites": [["Ni", "1a", 0, 0, 0], ["Ni", "2i", 0.1314, 0.6913, 0.4173], ["Ni", "2i", 0.3232, 0.8748, 0.6474], ["Se", "2i", 0.206, 0.1652, 0.2301], ["Se", "2i", 0.3401, 0.3058, 0.6889], ["Br", "2i", 0.2015, 0.6649, 0.0227], ["O", "2i", 0.0413, 0.7991, 0.63], ["O", "2i", 0.1633, 0.4049, 0.5439], ["O", "2i", 0.1598, 0.9595, 0.2096], ["O", "2i", 0.2657, 0.0775, 0.7826], ["O", "2i", 0.3595, 0.0934, 0.3934], ["O", "2i", 0.4223, 0.7006, 0.4773]], "relaxed_in": "r²SCAN+U (U = 2.4 eV on Ni)", "starting_structure": "a measured one from the Crystallography Open Database"}, "values": {"is_altermagnet": false, "largest_spin_moment_within_a_sphere_μB": 1.69}, "ground_state": {"method": "r²SCAN+U", "program": "dft", "energy_above_hull_meV_per_atom": 0, "magnetic_order": "antiferromagnetic"}, "notes_on_the_results": {"notes": ["In the calculated order, spins are opposed in all of the Ni3–Ni3 pairs at 3.03 Å and in all of the Ni2–Ni3 pairs at 3.19 Å. An element's sites are numbered as they come in the structure. The real crystal's pattern can be another.", "It isn't an altermagnet, since a translation takes one spin's atoms to the other's, which makes the two spins' bands the same at every k-point. None of the orders that were searched is one."]}}